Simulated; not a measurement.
{"step": "NH3* + F* → NH2* + HF*", "covered_by": "F*, 12 in the cell, or 11.8 a nm²", "face": "Ru(0001)", "about": "Part of a network of reactions for the thermal atomic layer deposition of Ru on itself. The slab was cut from the crystal at rev-vdW-DF2's lattice (a = 2.711, c = 4.276 Å), and is 6.4 Å thick, with its lowest 50% of atoms held. In rev-vdW-DF2's tests of this slab with Cl, CO and an adatom, a finer k-mesh than the energies' moved an energy of adsorption by up to 0.01 eV (0.5%), a wider cell (where the site was the same) by 0.01 eV (0.6%), and more held layers by 0.07 eV (3.3%), where the percentages are of those energies' mean size.", "method": "Plane-wave PAW DFT in our DFT code. rev-vdW-DF2 made the structures and vibrations, from starts that learned potentials proposed, and r²SCAN+rVV10, optB88-vdW and RPBE are single points on those structures. optB88-vdW is close kin to rev-vdW-DF2, so their agreement shows little. RPBE has no dispersion, so it binds large fragments too weakly, to the slab and to each other. A star marks what is adsorbed. Energies are electronic, with no zero-point energy unless they say so. PET-MAD ran with D3 dispersion. The slab is Ru64, with its lowest 32 atoms held, in a cell of 1.02 nm² by 22.5 Å, with a dipole correction. Its k-mesh is 2×2 shifted for structures and 3×3 shifted for energies, which are extrapolated from a Gaussian smearing of 0.2 eV. Each energy had a search for lower electronic states. rev-vdW-DF2's also tested for a magnet, and the other methods have spin only where it found one. In a bond or a structure the slab's atoms are marked (s) and the layer's (l), and z is from the slab's highest atom under the layer alone. Atoms count as bonded within 1.22 times the sum of their covalent radii plus 0.1 Å, and hollows of different stacking aren't told apart. Wavenumbers are with the slab held still, so by the reduced mass the stretch of a bond to one of its atoms is too low, by up to about half where that atom is much the lighter. The layer is held still too, so the stretch of a heavy atom's bond to one of its light atoms can be several times too low. The layer's copies are spectators, and whatever the equation names is added to them. Every structure has that same count, which stay whole on the slab but are arranged anew, and its energy is taken against the layer alone, as its own search arranged it, which needn't be the lowest way. What is added can squeeze the spectators into the rest of a small cell, which can cost more than on a wide face at this coverage. Only a metal atom that is added, bare or in a complex, may bond to spectators, and not if one of its ligands is their like. Any other bond to one counts as another species, and so as another step. Whether such a layer would form, or last at a process's temperature, isn't tested here. Each reactant and product is at its lowest found, in a cell of its own with the whole layer.", "the_layer_alone_in_rev-vdW-DF2": {"copies_by_their_bonds": {"F to 3 Ru": 8, "F to 1 Ru": 4}}, "search": "The learned potential PET-MAD began 18 scans and 40 guesses with the bonds half made, tried tops in 80 further arrangements of the spectators, and refined the lowest. DFT tried 3 of its lowest paths, and a lower one may exist. Moves between sites, of the spectators too, are taken to be faster than the step.", "known_errors": ["Against 15 barriers of small molecules on Ru, Rh, Ir and NiAl, derived from measurements (three are those of functionals that match molecular beams, one of them RPBE), the mean absolute error was 0.41 eV (46% of the mean size) in rev-vdW-DF2, 0.50 (55%) in r²SCAN+rVV10, 0.35 (39%) in optB88-vdW and 0.16 (18%) in RPBE. On average rev-vdW-DF2 put the 7 from the gas 0.56 eV (77%) too low, the 5 splittings on the surface 0.29 eV (31%) too low and the 3 recombinations 0.28 eV (22%) too high. In rev-vdW-DF2, 29 differences between them of over 0.2 eV (0.87 on average) were 58% off, and 86% had the right sign. So rev-vdW-DF2 missed our pass mark (0.2 eV and 25%, with differences under 50% off and 85% right in sign). RPBE met it. Trends between faces are barely tested. No measured case had a halogen, a precursor or a large ligand, or was on Mo or a silicide.", "That check is of clean faces. Among spectators only two values were checked, water's binding among O on Ru and CO's barrier to burning among O on Rh (with 0.44 of a layer, against the measured 0.5), and the mean absolute error was 0.18 eV (20% of the mean size) in rev-vdW-DF2, 0.33 (37%) in r²SCAN+rVV10, 0.18 (21%) in optB88-vdW and 0.27 (30%) in RPBE. These are too few for a pass.", "A lower arrangement may exist. A fragment that is no step's reactant has seldom had such a start.", "Of 161 random states and tops on covered faces, a search twice as long from another seed found one lower by over 0.1 eV for 29 (18%), by 1.12 eV at most, and only a higher one for 25. It found one for 1 of the 2 that had none.", "In 14 random cases with no spin in the narrower cells, VASP's r²SCAN+rVV10 gave the saddles' heights over their two ends within 0.008 eV of this program's on average (1.0% of their mean size), and 0.04 eV at worst."], "outcome": "The top is a saddle that was converged on DFT's forces, with a negative curvature along its mode. DFT relaxations from its two sides gave the structures before and after it. Those could stop at 0.05 eV/Å, so either may be a shelf and no true minimum.", "top_above_the_reactants_eV": {"covered": {"rev-vdW-DF2": 1.61, "r²SCAN+rVV10": 1.53, "optB88-vdW": 1.62, "RPBE": 1.58, "range": "0.09 eV, 6% of their mean size (0.09 eV without RPBE)"}, "clean": {"rev-vdW-DF2": 0.82, "r²SCAN+rVV10": 0.87, "optB88-vdW": 0.85, "RPBE": 0.83}}, "top_above_the_products_eV": {"covered": {"rev-vdW-DF2": 1.06, "r²SCAN+rVV10": 1.25, "optB88-vdW": 0.98, "RPBE": 0.79, "range": "0.46 eV, 45% of their mean size (0.27 eV without RPBE)"}, "clean": {"rev-vdW-DF2": 0.21, "r²SCAN+rVV10": 0.16, "optB88-vdW": 0.19, "RPBE": 0.27}}, "reaction_energy_eV": {"covered": {"rev-vdW-DF2": 0.55, "r²SCAN+rVV10": 0.28, "optB88-vdW": 0.64, "RPBE": 0.78, "range": "0.50 eV, 89% of their mean size (0.36 eV without RPBE)", "signs": "agree"}, "clean": {"rev-vdW-DF2": 0.61, "r²SCAN+rVV10": 0.71, "optB88-vdW": 0.66, "RPBE": 0.56}}, "rise_of_the_top_from_the_clean_face_eV": {"rev-vdW-DF2": 0.73, "r²SCAN+rVV10": 0.91, "optB88-vdW": 0.72, "RPBE": 0.92, "range": "0.20 eV, 24% of their mean size (0.19 eV without RPBE)", "signs": "agree"}, "rates": {"about": "By transition-state theory, at kT/h over the highest in free energy of the top and the two sides, with no tunnelling, diffusion or count of equivalent paths. Where two fragments meet, a constant is per site, and is to be multiplied by both coverages. The adsorbate's atoms vibrate harmonically on a rigid slab, with imaginary modes and those under 50 cm⁻¹ raised to that, which understates the entropy of what is loosely bound. They leave out the layer's own vibrations and the entropy of its arrangements.", "°C": [200, 300, 400], "forward": {"rev-vdW-DF2_zero_point_change_to_the_top_eV": -0.11, "rev-vdW-DF2_prefactor_over_the_top_at_300_°C_per_s": "4.4e+12", "log10_rate_constant_per_s": {"rev-vdW-DF2": [-3.4, -0.6, 1.4], "r²SCAN+rVV10": [-2.5, 0.2, 2.1], "optB88-vdW": [-3.5, -0.6, 1.4], "RPBE": [-3.0, -0.3, 1.7], "range": [1.0, 0.8, 0.7], "range_without_RPBE": [1.0, 0.8, 0.7]}}, "backward": {"rev-vdW-DF2_zero_point_change_to_the_top_eV": -0.03, "rev-vdW-DF2_prefactor_over_the_top_at_300_°C_per_s": "3.7e+13", "log10_rate_constant_per_s": {"rev-vdW-DF2": [2.4, 4.5, 5.9], "r²SCAN+rVV10": [0.4, 2.8, 4.5], "optB88-vdW": [3.3, 5.2, 6.5], "RPBE": [5.3, 6.8, 7.9], "range": [4.9, 4.0, 3.4], "range_without_RPBE": [2.9, 2.4, 2.0]}}}, "in_rev-vdW-DF2": {"apart": {"NH3*": "N to 1 Ru", "F*": "F to 3 Ru", "HF*": "F to 1 Ru", "NH2*": "N to 2 Ru"}, "along_the_path": {"before": {"eV_against_the_top_on_the_structures_mesh": -1.28, "parting_N1–H2_Å": 1.03, "forming_H2–F5_Å": 1.76, "bonded": "N to 1 Ru; F to 1 Ru"}, "top": {"eV_against_the_top_on_the_structures_mesh": 0.0, "parting_N1–H2_Å": 1.72, "forming_H2–F5_Å": 0.96, "bonded": "N to 1 Ru"}, "after": {"eV_against_the_top_on_the_structures_mesh": -0.39, "parting_N1–H2_Å": 2.84, "forming_H2–F5_Å": 0.94, "bonded": "N to 1 Ru"}}, "at_the_top": {"bonds_to_the_slab_Å": {"N1–Ru(s)": [1.94]}, "own_bonds_Å": {"N1–H3": 1.03, "N1–H4": 1.03, "H2–F5": 0.96}, "bader_charge_e": -0.13, "bader_charges_e": {"N1": -1.0, "H2": 0.67, "H3": 0.45, "H4": 0.46, "F5": -0.69}, "work_function_eV": {"the_layer_alone": 7.5, "with_it": 7.55}, "wavenumbers_cm-1": "36i 142 164 244 269 357 542 695 717 798 846 1441 3193 3203 3313", "to_the_nearest_spectators_Å": ["H4–F(l) 1.89", "H3–F(l) 1.93", "F5–F(l) 2.54"], "structure_Å": "N1 0.00 0.00 1.98; H2 0.56 1.47 2.67; H3 0.56 -0.74 2.43; H4 -0.94 0.08 2.40; F5 0.87 2.35 2.88; Ru(s) 0.06 0.07 0.04; F(l) -2.75 0.13 1.87; F(l) 1.61 -2.27 1.87; F(l) 2.88 1.56 1.54"}}, "notes": ["HF* is bound differently on the clean face (no bond to the slab), so the two faces' values are of unlike states."], "notes_on_the_results": {"doubts": ["In rev-vdW-DF2 1 of 6 starts of HF* didn't stay as they were. The lowest of those bonded to a spectator, or changed or pushed off one, 0.31 eV above the given state."]}, "run_times": ["a search for a fragment's layers with the learned potential PET-MAD (88 atoms): 1,569 s on 16 vCPUs (AMD EPYC).", "anneals by molecular dynamics, and relaxations with a learned potential, and not DFT (76 atoms): 120 s on one shared H100.", "relaxations with a learned potential, and not DFT (76 atoms): 2 s on one shared H100.", "rev-vdW-DF2 relaxation of a slab in our DFT code, 4 runs (76 atoms): 44 to 110 s each on 16 vCPUs (AMD EPYC).", "rev-vdW-DF2 single point on a slab in our DFT code, with a search for lower electronic states, 3 runs (76 to 81 atoms): 32 to 321 s each on 16 vCPUs (AMD EPYC, Intel Xeon).", "a search for a fragment's poses with the learned potential PET-MAD (68 atoms): 71 s on 16 vCPUs (AMD EPYC).", "a search for a step's saddles with the learned potential PET-MAD, 2 runs (69 to 81 atoms): 1,000 to 1,920 s each on 16 vCPUs (AMD EPYC).", "a search for a fragment's poses among spectators with the learned potential PET-MAD (80 atoms): 202 s on 16 vCPUs (AMD EPYC).", "rev-vdW-DF2 search for a saddle and its ends in our DFT code, with the learned potential PET-MAD choosing the steps (81 atoms): 1,427 s on 16 vCPUs (Intel Xeon).", "r²SCAN+rVV10 single point on a slab in our DFT code, with a search for lower electronic states, 2 runs (76 to 81 atoms): 122 to 259 s each on 16 vCPUs (AMD EPYC, Intel Xeon).", "optB88-vdW single point on a slab in our DFT code, with a search for lower electronic states, 2 runs (76 to 81 atoms): 39 to 59 s each on 16 vCPUs (AMD EPYC).", "RPBE single point on a slab in our DFT code, with a search for lower electronic states, 2 runs (76 to 81 atoms): 35 to 43 s each on 16 vCPUs (AMD EPYC).", "rev-vdW-DF2 force constants of an adsorbate by finite differences in our DFT code (81 atoms): 369 s on 16 vCPUs (AMD EPYC)."]}